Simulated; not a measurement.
{"fragment": "SiH2F2", "formula": "SiH2F2", "face": "NiSi(111)", "about": "Part of a network of reactions for the thermal atomic layer deposition of NiSi on itself. The slab was cut from the crystal at rev-vdW-DF2's lattice (a = 5.156, b = 3.364, c = 5.600 Å), and is 8.2 Å thick, with its lowest 57% of atoms held and Ni and Si outermost. In rev-vdW-DF2 it had the lowest surface energy, by only 1 to 3%, of 39 endings of 9 low-index faces that aren't polar, each in its smallest cell, at chemical potentials midway between those of the film's equilibria with its two neighbouring solids. In rev-vdW-DF2's tests of this slab with Cl, CO and an adatom, a finer k-mesh than the energies' moved an energy of adsorption by up to 0.01 eV (0.8%), a wider cell (where the site was the same) by 0.009 eV (0.7%), and more held layers by 0.03 eV (2.3%), where the percentages are of those energies' mean size.", "method": "Plane-wave PAW DFT. rev-vdW-DF2 made the structures and vibrations, from starts that learned potentials proposed, and r²SCAN+rVV10, optB88-vdW and RPBE are single points on those structures. optB88-vdW is close kin to rev-vdW-DF2, so their agreement shows little, and RPBE has no dispersion, so it binds large fragments too weakly. A star marks what is adsorbed. Each fragment is alone in its cell on a clean face, where a film that grows is crowded and rough. Energies are electronic, with no zero-point energy unless they say so. The slab is Ni42Si48, with its lowest 51 atoms held, in a cell of 1.16 nm² by 25 Å, with a dipole correction. Its k-mesh is 2×2 shifted for structures and 3×3 shifted for energies, which are extrapolated from a Gaussian smearing of 0.2 eV. Each energy had a search for lower electronic states. rev-vdW-DF2's also tested for a magnet, and the other methods have spin only where it found one. Free molecules and solids were relaxed in rev-vdW-DF2 too, in cells and meshes of their own, and each method has one cutoff for them and the slab. Atoms count as bonded within 1.22 times the sum of their covalent radii plus 0.1 Å, and hollows of different stacking aren't told apart. Wavenumbers are with the slab held still, so by the reduced mass the stretch of a bond to one of its atoms is too low, by up to about half where that atom is much the lighter.", "search": "The learned potential PET-MAD relaxed 112 starts, which were made by bringing the free molecule down onto the face, so a form that lies behind a barrier isn't among them. It then tried 64 changes to the lowest. Another learned potential relaxed 144 more starts. DFT relaxed 5 of the proposed structures.", "known_errors": ["Against 9 binding energies of H, O and small molecules on Ru, Rh and Ir, derived from measurements, the mean absolute error was 0.33 eV (29% of the mean size) in rev-vdW-DF2, 0.49 (43%) in r²SCAN+rVV10, 0.33 (29%) in optB88-vdW and 0.29 (25%) in RPBE. In rev-vdW-DF2, all of them were too strong. RPBE's error is mostly that of NH₃ and two alkanes, which it binds too weakly or not at all. In rev-vdW-DF2, 7 differences between them of over 0.2 eV (0.61 on average) were 25% off, and 100% had the right sign. So rev-vdW-DF2 missed our pass mark (0.2 eV and 25%, with differences under 50% off and 85% right in sign). Trends between faces are barely tested. No measured case had a halogen, a precursor or a large ligand, or was on Mo or a compound.", "A random 75 early fragments were searched again, about three times as hard and from another seed. In rev-vdW-DF2 that found a state over 0.1 eV lower (3% of a mean formation energy) in 6 of them, by at most 0.8 eV. The larger ones among them had had about 50 to 65 starts on PET-MAD, where later ones have 112."], "adsorption_energy_eV": {"reaction": "SiH2F2(g) → SiH2F2*", "rev-vdW-DF2": -0.27, "r²SCAN+rVV10": -0.3, "optB88-vdW": -0.32, "RPBE": 0.12, "range": "0.44 eV, 174% of their mean size (0.05 eV without RPBE)", "signs": "differ, but only by RPBE's"}, "formation_energy_eV": {"reaction": "2 HF(g) + SiH4(g) → SiH2F2* + 2 H2(g)", "rev-vdW-DF2": -2.74, "r²SCAN+rVV10": -2.91, "optB88-vdW": -2.91, "RPBE": -2.1, "range": "0.81 eV, 30% of their mean size (0.17 eV without RPBE)", "signs": "agree"}, "desorption": {"about": "Whole, by detailed balance with an ideal gas, assuming that every collision sticks with no barrier, on 15 sites a nm². It may react sooner. The adsorbate's atoms vibrate harmonically on a rigid slab, with imaginary modes and those under 50 cm⁻¹ raised to that, which understates the entropy of what is loosely bound.", "°C": [200, 300, 400], "rev-vdW-DF2_zero_point_change_on_adsorbing_eV": 0.01, "free_energy_of_adsorption_at_10_Pa_eV": {"rev-vdW-DF2": [0.82, 1.03, 1.24], "r²SCAN+rVV10": [0.78, 1.0, 1.21], "optB88-vdW": [0.76, 0.97, 1.18]}, "log10_rate_constant_per_s": {"rev-vdW-DF2": [12.7, 13.0, 13.2], "r²SCAN+rVV10": [12.3, 12.7, 12.9], "optB88-vdW": [12.1, 12.5, 12.8], "range": [0.6, 0.5, 0.4]}, "unbound_at_this_structure_or_too_weakly_bound_for_a_rate_in": ["RPBE"]}, "in_rev-vdW-DF2": {"bonded": "no bond to the slab", "bonds_to_the_slab_Å": "none, and the nearest contact is 2.79 Å", "own_bonds_Å": {"F1–Si2": 1.6, "Si2–H3": 1.49, "Si2–H4": 1.48, "Si2–F5": 1.6}, "bader_charge_e": -0.05, "bader_charges_e": {"F1": -0.87, "Si2": 2.98, "H3": -0.67, "H4": -0.65, "F5": -0.85}, "work_function_eV": {"clean": 4.92, "with_it": 5.08}, "largest_move_of_a_slab_atom_Å": 0.02, "wavenumbers_cm-1": "25 27 34 47 52 100 306 674 709 817 849 913 921 2136 2223", "poses_and_their_eV_above_it_on_the_structures_mesh": [["no bond to the slab", 0.0], ["no bond to the slab", 0.02]], "structure_Å": "F1 0.00 0.00 2.57; Si2 -0.35 -1.49 3.04; H3 0.33 -2.44 2.11; H4 -1.82 -1.63 3.14; F5 0.29 -1.69 4.49"}, "run_times": ["a search for a fragment's poses with the learned potential PET-MAD (95 atoms): 753 s on 16 vCPUs (AMD EPYC).", "relaxations with a learned potential, and not DFT (95 atoms): 6 s on one shared H100.", "rev-vdW-DF2 relaxation of a slab, 6 runs (90 to 95 atoms): 40 to 328 s each on 16 vCPUs (AMD EPYC).", "rev-vdW-DF2 single point on a slab, with a search for lower electronic states, 3 runs (90 to 95 atoms): 27 to 332 s each on 16 vCPUs (AMD EPYC).", "r²SCAN+rVV10 single point on a slab, with a search for lower electronic states, 2 runs (90 to 95 atoms): 126 to 231 s each on 16 vCPUs (AMD EPYC).", "optB88-vdW single point on a slab, with a search for lower electronic states, 2 runs (90 to 95 atoms): 44 to 71 s each on 16 vCPUs (AMD EPYC).", "RPBE single point on a slab, with a search for lower electronic states, 2 runs (90 to 95 atoms): 29 to 51 s each on 16 vCPUs (AMD EPYC).", "rev-vdW-DF2 force constants of an adsorbate by finite differences in the DFT code (95 atoms): 576 s on 16 vCPUs (AMD EPYC)."]}